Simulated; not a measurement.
{"formula": "RuSi4P4", "space_group": "P1", "property": "large polarons", "method": {"name": "r²SCAN, by Fröhlich's model and Feynman's solution of it, from the band masses, the Born charges and the vibrations at Γ", "program": "dft", "known_error": "In our tests on six simple semiconductors and halides, the electrons' coupling lay within 20% of the value that follows from measurements in five (listed by Devreese, arXiv:cond-mat/0004497) and was half of it in CuCl (whose measured phonon we took from memory), and holes, edges of d or f bands and compounds of Pb, Bi or Po weren't tested."}, "notes": ["Masses are in electron masses, at the polar phonons' energy from each band edge, and α is the Fröhlich coupling. The model leaves out short-range forces, which can trap a carrier whatever its α.", "Here k is in the reciprocal vectors of the cell that is given.", "The remaining notes are on the crystal's structure and ground state.", "The gap in r²SCAN is typically 20 to 30% too narrow, by our tests."], "structure": {"cell": {"a": 4.952, "b": 5.652, "c": 6.18, "alpha": 85.5, "beta": 68.25, "gamma": 70.65}, "sites": [["Ru", "1a", 0, 0, 0], ["Si", "1a", 0.2373, 0.3456, 0.4334], ["Si", "1a", 0.3598, 0.5967, 0.8813], ["Si", "1a", 0.6712, 0.777, 0.2267], ["Si", "1a", 0.8451, 0.974, 0.6901], ["P", "1a", 0.1609, 0.0181, 0.3198], ["P", "1a", 0.3424, 0.2296, 0.7593], ["P", "1a", 0.6209, 0.4132, 0.1237], ["P", "1a", 0.7676, 0.6446, 0.5643]], "relaxed_in": "r²SCAN", "starting_structure": "a calculated one from the Materials Project"}, "values": {"electron_frohlich_coupling": 0.163, "electron_polaron_binding_meV": 7.1, "electron_polaron_mass_m_e": 0.4, "hole_frohlich_coupling": 0.265, "hole_polaron_binding_meV": 12, "hole_polaron_mass_m_e": 1.2, "mean_longitudinal_polar_phonon_meV": 43}, "ground_state": {"method": "r²SCAN", "program": "dft", "energy_above_hull_meV_per_atom": 0, "magnetic_order": "none"}, "notes_on_the_results": {"notes": ["ε∞ is 13.47 and ε₀ is 16.4, and 1/ε∞ − 1/ε₀, as a mean over directions, is 0.0133. The longitudinal polar modes that screen most lie between 29 and 65 meV.", "Electrons, at a point near k = (0.09, 0.37, 0.5): the conductivity mass is 0.38, and α uses ⟨√m⟩² = 0.46. Summed over the polar modes, α is 0.16, and with a mean phonon of 43 meV the length √(ħ/2mω) is 13.8 Å. The polaron is bound by 7.1 meV, and its mass is 0.40. With the band's anisotropy, the coupling is taken to add to the polaron's mass as α = 0.20 would in a round band. By direction and band, the masses run from about 0.23 to 2.1 or more, so one mass stands for them only roughly. Another valley, 0.15 eV further from the gap, is left out.", "Holes, at Γ: the conductivity mass is 1.1, and α uses ⟨√m⟩² = 1.2. Summed over the polar modes, α is 0.27, and with a mean phonon of 43 meV the length √(ħ/2mω) is 8.4 Å. The polaron is bound by 11.6 meV, and its mass is 1.2. By direction and band, the masses run from about 0.65 to 2.3 or more, so one mass stands for them only roughly."]}, "run_times": {"this_property": ["r²SCAN DFPT Γ-point phonons, permittivity and Born charges with their ground state (9 atoms, 120 k-points, 288-point k-mesh for the field's response in a reduced basis): 6.2 min on 16 vCPUs (AMD EPYC).", "r²SCAN single point with band energies, 2 runs (9 atoms, 75 k-points): 9 s (bands at 189 k-points) and 21 s (bands at 393 k-points) on 16 vCPUs (Intel Xeon).", "r²SCAN single point with band energies, 7 runs (9 atoms, 75 k-points): from 5 s (bands at 1 k-point) to 17 s (bands at 30 k-points) on 4 vCPUs, summing to 64 s.", "Together these used 1.9 vCPU-hours."]}}